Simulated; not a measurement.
{"formula": "CsOs2O6", "space_group": "Fd-3m", "property": "sound speeds, the Debye temperature, and rough estimates of the thermal conductivity", "method": {"name": "Christoffel's equation for sound, starting from the crystal as relaxed in r²SCAN+D4", "program": "dft", "run_in": "r²SCAN+D4", "by_quantity": ["Debye temperature, longitudinal speed of sound, transverse speed of sound: r²SCAN+D4, from the elastic constants"], "in_general": "The elastic constants, from strained cells in the ground state's own method, give the speeds and the Debye temperature. Cahill's model gives the conductivity of a glass, and Slack's formula a rough one for the crystal, with no scattering calculated and the anharmonicity guessed from Poisson's ratio. In our test on 51 measured crystals, with r²SCAN's elastic constants, Slack's was typically off by a factor of 2.6, either way. The ground state's own program gives the stresses. Our own scripts fit the elastic constants to them, and apply the published formulas.", "caveats": ["The ground state's runs didn't search the filling of the open d or f shell, so a state of lower energy, perhaps with a gap, may have been missed."]}, "structure": {"origin_choice": 2, "cell": {"a": 10.139}, "sites": [["Cs", "8a", 0.125, 0.125, 0.125], ["Os", "16d", 0.5, 0.5, 0.5], ["O", "48f", 0.4352, 0.125, 0.125]], "relaxed_in": "r²SCAN+D4", "starting_structure": "a calculated one from the Materials Project"}, "values": {"longitudinal_sound_speed_of_a_polycrystal_in_km/s": 5.82, "shear_sound_speed_of_a_polycrystal_in_km/s": 3.38, "Debye_mean_of_the_sound_speeds_in_km/s": 3.75, "highest_sound_speed_in_any_direction_in_km/s": 5.93, "lowest_sound_speed_in_any_direction_in_km/s": 3.18, "acoustic_impedance_of_a_polycrystal_in_MRayl": 45.2, "Debye_temperature_from_the_elastic_constants_in_K": 458, "least_lattice_thermal_conductivity_at_300_K_by_Cahill's_model_in_W/(m_K)": 1.02, "lattice_thermal_conductivity_at_300_K_by_Slack's_formula_in_W/(m_K)": null}, "notes_on_the_results": {"notes": ["Sound, from the elastic constants by the DFT code's r²SCAN+D4: in a polycrystal 5.82 km/s lengthwise and 3.38 in shear, from a bulk modulus of 145 GPa, a shear modulus of 88.8 GPa and a density of 7.77 g/cm³. Its acoustic impedance is 45.2 MRayl.", "The three waves' speeds in km/s are 5.67, 3.52 and 3.52 along a. Over all directions they range from 3.18 to 5.93.", "Debye temperature: 458 K, from a mean speed of 3.75 km/s, which is over the single crystal's directions and weights the slowest waves most.", "Cahill's model gives 1.02 W/(m K) at 300 K for the conductivity that its lattice would have as a glass, which is roughly the least that it could have.", "In r²SCAN+D4 it is a metal, whose electrons carry and scatter heat, so Slack's estimate is left out.", "A scan of these strained cells with the program dftd4 found no sharp step in D4."]}, "run_times": {"this_calculation": ["r²SCAN+D4 relaxation in a fixed cell for the elastic constants, 5 runs (36 atoms, 567 k-points, spin-polarised): from 6.8 min (3 steps) to 2.0 h (8 steps) on 16 vCPUs, summing to 4.0 h.", "dftd4, D4 dispersion coefficients under strain (36 atoms): 2 s on 4 vCPUs (AMD EPYC).", "Together these used 64 vCPU-hours."]}}